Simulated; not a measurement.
{"formula": "RbTlRuBr6", "space_group": "P312", "property": "band gap", "method": {"name": "HSE06, without phonons or spin–orbit coupling, but for the values that name the coupling", "program": "dft", "known_error": "In our tests on 13 compounds of Ru, Rh or Os without moments, to which it gave under 2.3 eV, HSE06's gap was always wider than the measured one, by 0.35 eV on average."}, "notes": ["HSE06's band edges were sought on its k-mesh, at points where the ground state's bands lie at or near their edges, and where its own levels pointed to a narrower gap. So a place that symmetry doesn't fix is usually taken from those bands, and is only rough.", "The change that spin–orbit coupling makes to the gap is from HSE06 made self-consistent with it.", "In our tests on five halides of Tl or Pb, HSE06's gap with the coupling was 0.4 to 1.0 eV narrower than the measured one.", "Coordinates of k are in the reciprocal axes of the conventional cell."], "structure": {"cell": {"a": 7.025, "c": 7.272}, "sites": [["Rb", "1a", 0, 0, 0], ["Tl", "1d", "1/3", "2/3", 0.5], ["Ru", "1f", "2/3", "1/3", 0.5], ["Br", "6l", 0.3806, 0.0393, 0.6993]], "relaxed_in": "r²SCAN+rVV10", "starting_structure": "a calculated one from the Alexandria database"}, "values": {"band_gap_eV": 1.22, "gap_type": "indirect", "valence_top_at": "L", "conduction_bottom_at": "Γ", "least_direct_gap_eV": 1.38, "least_direct_gap_at": "near k = (0.38, 0.25, 0.5)", "band_gap_with_spin_orbit_eV": 1.15, "least_direct_gap_with_spin_orbit_eV": 1.23}, "ground_state": {"method": "r²SCAN+rVV10", "program": "dft", "energy_above_hull_meV_per_atom": 92, "band_gap_eV": 0.68, "band_gap_with_spin_orbit_eV": 0.66, "magnetic_order": "none"}, "run_times": {"this_property": ["HSE06 single point with band energies, 2 runs (9 atoms): 31 s (4×4×4 k-mesh, bands at 2 k-points) and 36 s (3×3×3 k-mesh, bands at 3 k-points) on 16 vCPUs.", "HSE06+SOC single point with band energies (9 atoms, 3×3×3 k-mesh, bands at 3 k-points): 4.1 min on 16 vCPUs (Intel Xeon).", "Together these used 83 vCPU-minutes."]}}